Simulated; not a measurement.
{"formula": "SrZn6Ga2", "space_group": "P4/mmm", "property": "orbital make-up of the electronic states", "method": {"name": "r²SCAN, with Löwdin's projections of the states", "program": "our DFT code", "known_error": "In our tests on 61 crystals, our DFT code and VASP agreed within 0.05 eV on a centre and 1 point on a share nine times in ten, but another choice of orbitals often changes a share by 10 to 60% of itself, and typically moves a centre by 0.1 eV, or by 0.3 for an early metal's d and 0.7 for a metal's p."}, "notes": ["Our DFT code projects the states on free atoms' orbitals, made orthogonal by Löwdin's method, and our own script averages over energy, so counts and shares are approximate.", "A shell's centre is the mean energy of the middle 80% of its filled states, over all its element's atoms, and its marks are the means around their 10% and 90% points. Its count includes its share of the bonds, so a formally empty shell has one too.", "In our tests against measurement (in arXiv:1505.05245 and arXiv:2007.11150), r²SCAN put the d states of Zn and Cd 1.6 to 3.2 eV too high.", "Energies are from the Fermi level, and states are counted down to −17 eV. A shell may have gaps between its marks, so its centre is a mean and needn't be a level. Weight in a distant band can pull a mark far out, and the centre too.", "Densities of states are of both spins, and are converged to about 5%, except beside narrow peaks and in dips. Those at the Fermi level are averaged over about 0.1 eV, so beside a steep edge they take in its tail.", "The empty d shell of Sr is projected on for the shares, and not for the counts.", "The d shell of Sr is wide enough to take in part of the neighbours' states, so its weight at the Fermi level can be too high."], "caution": "Some of these results are doubtful; see the notes after them.", "values": {"filled_shells": {"Zn 3d": {"electrons_per_atom": 10.0, "centre_eV": -7.84, "lower_mark_eV": -8.4, "upper_mark_eV": -7.4}, "Ga 4s": {"electrons_per_atom": 1.5, "centre_eV": -6.69, "lower_mark_eV": -9.4, "upper_mark_eV": -2.2}, "Ga 4p": {"electrons_per_atom": 3.3, "centre_eV": -2.88, "lower_mark_eV": -7.1, "upper_mark_eV": -0.6}}, "states_at_the_fermi_level_per_eV_per_atom": 0.26, "mean_states_per_eV_per_atom_in_ranges_from_the_fermi_level": {"−1.5 to 0 eV": 0.3, "−0.3 to 0 eV": 0.27, "0 to 0.3 eV": 0.26, "0 to 1.5 eV": 0.25}, "shares_at_the_fermi_level_percent": {"Ga 4p": 29, "Sr 4d": 16, "Ga 4s": 5, "Zn 3d": 2, "the rest": 47}, "states_at_the_fermi_level_per_eV_per_atom_of_its_element": {"Sr 4d": 0.37, "Zn 3d": 0.007, "Ga 4s": 0.059, "Ga 4p": 0.34}}, "structure": {"cell": {"a": 4.224, "c": 8.78}, "sites": [["Sr", "1a", 0, 0, 0], ["Zn", "1b", 0, 0, 0.5], ["Zn", "1d", 0.5, 0.5, 0.5], ["Zn", "4i", 0, 0.5, 0.3091], ["Ga", "2h", 0.5, 0.5, 0.1486]], "relaxed_in": "r²SCAN", "starting_structure": "a calculated one from the Alexandria database"}, "ground_state": {"method": "r²SCAN", "program": "our DFT code", "energy_above_hull_meV_per_atom": 94, "magnetic_order": "none"}, "notes_on_the_results": {"notes": ["Within 1.5 eV of the Fermi level the density of states, per eV and atom and averaged over about 0.1 eV, is highest (0.33) at −0.75 eV. Within 1.5 eV of the Fermi level it is lowest (0.21) at +0.65 eV.", "The rest of the states lies in shells that aren't named, such as most elements' outer s, or in no orbital, as between the atoms. At the Fermi level it is so large that the named shells are a poor description. Most metals' empty p shells aren't projected on, so their neighbours' counts and shares take in part of that weight."]}, "run_times": {"this_property": ["Our DFT code, r²SCAN single point with density of states, 2 runs (9 atoms, 324 k-points, 2,048-point k-mesh for the density of states): 11 to 13 s each on 16 vCPUs (AMD EPYC).", "Of these, the runs added for the analysis of the shells (methods run: r²SCAN) used 3.5 vCPU-minutes.", "Of these, the runs added for the analysis of the Fermi level (methods run: r²SCAN) used 2.9 vCPU-minutes.", "A calculation may also rest on runs that weren't added for it."]}}